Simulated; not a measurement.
{"series": "Knocking atoms off bare Al(111), then modified (added Br: 4 in the cell, or 4.8 per nm²), along the normal", "what_changes": "the kicked atoms", "about": "These values are gathered from the members' own records, and the series may have further members that aren't given here. A pair of members is compared in the methods that have both. The methods disagree on it if two put it in opposite orders, each by more than any stated margin, and it's otherwise too close to tell if one is within that margin. Signs are counted likewise. A percentage is null where the mean size is within the margin. Agreement between methods doesn't show that they're right.", "quantities": [{"quantity": "the least kick that takes it off, in eV", "methods_and_checks": ["Molecular dynamics in r²SCAN in VASP, on few k-points, with each threshold found to within 3%. Where surfaces are compared, each has one site, chosen for its few bonds to the host, and beside a foreign atom if any is. It needn't be the easiest site. A group's atoms all get the same velocity, and the threshold for a recoil of just one of them could be quite different. A sample was searched again in other functionals. Three thresholds in r²SCAN were checked against electron-beam damage. A threshold's largest part is the energy to free an atom, which was checked by 24 elements' cohesive energies, without zero-point or spin–orbit terms. In r²SCAN those are a mean of 0.36 eV (6%) off, and the differences between elements 0.51 eV (25%), of which 94% have the right sign. The three thresholds meet the marks that were set beforehand, but those differences miss theirs, of 20%, so a comparison between elemental solids is rough."], "members": [{"member": "AlBr from atom 49, with 8 bonds to Al", "r²SCAN": 3.2}, {"member": "AlBr₂ from atom 57, with 2 bonds to Al and Br", "note": "AlBr₃ leaves.", "r²SCAN": 4.64}, {"member": "Br from atom 61, with 1 bond to Al", "note": "Br₃Al leaves.", "r²SCAN": 3.85}]}, {"quantity": "the frozen removal energy, in eV", "methods_and_checks": ["In VASP, on few k-points. The energy to take the kicked atoms far away with every atom frozen, theirs and the slab's, as single points on the r²SCAN structure. The slab and the free atoms are each neutral, and each the lowest that a few starting spins led to. The other methods start from r²SCAN's electronic states, and only rVV10 has long-range dispersion. Nothing relaxes, so it's more than a desorption energy. It can't be measured."], "members": [{"member": "AlBr from atom 49, with 8 bonds to Al", "r²SCAN": 2.84, "r²SCAN+rVV10": 3.17, "PBEsol": 2.98, "RPBE": 1.95}, {"member": "AlBr₂ from atom 57, with 2 bonds to Al and Br", "r²SCAN": 2.51, "r²SCAN+rVV10": 2.85, "PBEsol": 2.69, "RPBE": 1.85}, {"member": "Br from atom 61, with 1 bond to Al", "r²SCAN": 4.0, "r²SCAN+rVV10": 4.12, "PBEsol": 4.01, "RPBE": 3.51}], "agreement": {"margin": 0.1, "all methods": {"on_each_member's_sign": {"agree": 3, "disagree": 0}, "on_each_pair's_order": {"agree": 2, "disagree": 0, "too_close_to_tell": 1}}, "r²SCAN+rVV10 against r²SCAN": {"on_each_member's_sign": {"agree": 3, "disagree": 0}, "on_each_pair's_order": {"agree": 3, "disagree": 0}, "mean_difference": 0.263, "mean_absolute_difference_as_percent_of_the_mean_size": 8.4, "mean_absolute_difference_in_changes_between_members_as_percent_of_their_mean_size": 14.8}, "PBEsol against r²SCAN": {"on_each_member's_sign": {"agree": 3, "disagree": 0}, "on_each_pair's_order": {"agree": 3, "disagree": 0}, "mean_difference": 0.11, "mean_absolute_difference_as_percent_of_the_mean_size": 3.5, "mean_absolute_difference_in_changes_between_members_as_percent_of_their_mean_size": 11.4}, "RPBE against r²SCAN": {"on_each_member's_sign": {"agree": 3, "disagree": 0}, "on_each_pair's_order": {"agree": 2, "disagree": 0, "too_close_to_tell": 1}, "mean_difference": -0.68, "mean_absolute_difference_as_percent_of_the_mean_size": 21.8, "mean_absolute_difference_in_changes_between_members_as_percent_of_their_mean_size": 26.8}}}]}